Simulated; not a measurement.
{"formula": "NiCu3", "space_group": "I4/mmm", "property": "electron–phonon coupling and superconductivity", "method": {"name": "Harmonic phonons and their coupling to the electrons by linear response in r²SCAN, without spin–orbit coupling, and then the isotropic Eliashberg equations, with an assumed μ* of 0.13, the conventional value (arXiv:cond-mat/9604124), which we take at the phonons' root mean square energy", "program": "dft", "known_error": "In our tests on 39 superconductors it gave 0.3 to 5.5 times the measured transition temperature, and typically 1.3 times, on 20 its λ was typically 1.5 times the value inferred from experiment, and a few metals that hardly superconduct, or don't, got transitions of up to 12 K."}, "notes": ["The mesh of phonons stands for a supercell 12 Å wide. The electrons' smearing of 0.4 eV, with which the phonons were calculated, can hide a weak charge-density wave. For the sums over the Fermi surface, the phonons and their coupling were interpolated onto a much denser mesh.", "A transition temperature of zero means that none was found down to 0.1 K."], "caution": "Some of these results are doubtful; see the notes after them.", "values": {"electron_phonon_coupling_lambda": 0.08, "lambda_by_the_element_that_moves": {"Ni": 0.02, "Cu": 0.06}, "three_lowest_branches_share_of_lambda_percent": 32, "most_strongly_coupled_share_of_the_zone_that_gives_half_of_lambda_percent": 45, "superconducting_temperature_K": 0.0, "superconducting_temperature_at_other_mu_star_K": {"0.10": 0, "0.16": 0}, "superconducting_temperature_anisotropic_K": 0.0, "sommerfeld_coefficient_with_phonon_enhancement_mJ_per_K2_per_mol_of_formula_units": 4.2, "states_of_both_spins_at_fermi_level_per_eV_per_atom": 0.41, "plasma_energy_eV": 6.2, "root_mean_square_fermi_speed_1e6_m_per_s": 0.63, "coupling_weighted_logarithmic_mean_phonon_energy_meV": 20, "coupling_weighted_root_mean_square_phonon_energy_meV": 23, "lambda_times_mean_square_phonon_energy_meV2": 43, "phonon_energy_below_which_half_of_lambda_lies_meV": 22, "highest_phonon_energy_meV": 35}, "structure": {"cell": {"a": 3.573, "c": 6.974}, "sites": [["Ni", "2a", 0, 0, 0], ["Cu", "2b", 0, 0, 0.5], ["Cu", "4d", 0, 0.5, 0.25]], "relaxed_in": "r²SCAN", "starting_structure": "a calculated one from the Alexandria database"}, "ground_state": {"method": "r²SCAN", "program": "dft", "energy_above_hull_meV_per_atom": 30, "magnetic_order": "none"}, "notes_on_the_results": {"notes": ["With an eighth of the points on the mesh for the Fermi surface, λ comes out 2% higher. The full mesh's density of states is within 3% of the converged one. The phonons' own mesh wasn't refined. At q = (0.5, 0, 0.5) in the reciprocal axes of the cell that is given, where a distortion would double the primitive cell, the phonons are merely interpolated, so an instability there could be missed."]}, "run_times": {"this_property": ["r²SCAN single point (4 atoms, 200 k-points): 4 s on 4 vCPUs (Intel Xeon).", "r²SCAN relaxation (4 atoms, 864 k-points, 4 steps): 12 s on 4 vCPUs (Intel Xeon).", "r²SCAN relaxation (4 atoms, 4,800 k-points, 5 steps): 13 s on 16 vCPUs (Intel Xeon).", "r²SCAN DFPT electron–phonon coupling with its ground state, Boltzmann resistivity and Eliashberg equations (4 atoms, 864 k-points, 32-point q-mesh, 16,384-point fine k- and q-mesh): 35 min on 60 vCPUs (Intel Xeon).", "Together these used 35 vCPU-hours."]}}